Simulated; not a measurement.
{"material": "monolayer PdS₂ on VTe₂", "family": "contacts to monolayer semiconductors", "design": {"channel": "PdS2", "contact": "VTe2", "face": null}, "system": "monolayer PdS₂ on VTe₂", "channel": "PdS₂", "contact": "VTe₂", "contact_structure": "1T", "contact_face": "(0001)", "method": "One unstrained sheet on a slab of the contact, relaxed in r²SCAN+rVV10 by our DFT code, with 0.1 eV of Gaussian smearing, from a structure that the learned potential PET-MAD had chosen and relaxed. The free sheet's HSE06 band edges, with spin–orbit shifts from r²SCAN in VASP, are placed by the electrostatic potential at the sheet's innermost atoms. The values are the cells' weighted mean.", "check_against_measurements": {"summary": "Against published spectra of 18 monolayers on clean conductors (such as those of Bruix et al.), hole barriers were 0.20 eV off (root mean square, and 0.64 at worst), and the change from one channel to another 0.13 eV off, while three monolayer transistors' electron barriers (Xing et al. and Liu et al.) were 0.16 to 0.63 eV under the calculated ones. The change from one contact to another is much less sure: in those spectra it was 0.23 eV off, no better than predicting no change (0.20), and in devices, mostly of thicker flakes that were calculated as one sheet, it was 0.34 eV off against 0.42, a gain that rests on one laboratory's series, with only 5 of 14 large calculated changes measured at half their size or more. One more measured contact gave no result, as its relaxation didn't settle. A later comparison, with one spectrum each of MoSSe, WSSe, PtTe₂, phosphorene, arsenene and PbI₂ (such as that of Sakano et al.), was worse: their hole barriers were 0.38 eV off (0.73 for phosphorene), and a change of channel 0.41 eV, against 0.73 for predicting none. Beyond those, only the dichalcogenides of Mo and W, PtSe₂, InSe and GaSe were compared. The other properties, the metallic compounds and most of the other contacts weren't.", "properties": {"electron barrier": {"bar": "missed, with an error of 0.23 eV in a change of contact in spectra, against 0.20 for predicting no change, though it met the bar in devices and, over all the spectra, for a change of channel", "least_change_taken_as_resolved": "0.45 eV"}, "hole barrier": {"bar": "missed, with an error of 0.23 eV in a change of contact in spectra, against 0.20 for predicting no change, though it met the bar in devices and, over all the spectra, for a change of channel", "least_change_taken_as_resolved": "0.45 eV"}}, "failed": {"a barrier's change between two contacts, against spectra": "an error in a change of 0.23 eV, against a bar of 0.40 and 0.20 for predicting no change, though it beat that against devices"}}, "limits": "This is an ideal, clean and static contact to an undoped sheet, unlike a metal that is evaporated straight onto one. The free sheet's edges are moved rigidly, which leaves out the contact's screening of the gap and the mixing of their states. Barriers read from transistors can be far lower. Only pure Fe, Co and Ni have spin, and no charge density wave is looked for, though a contact's free top layer can relax into one. The sheet can shift one thin slab's work function by up to about 0.3 eV.", "definitions": "The electron barrier is the sheet's conduction edge less the Fermi level, and the hole barrier the Fermi level less its valence edge. The spacing is between the two facing planes of atoms. The work of separation parts the two without letting either relax.", "free_sheet": {"structure": "pentagonal", "lattice_A": [5.407, 5.526], "ionisation_energy_eV": 6.224, "electron_affinity_eV": 3.987}, "values": {"electron_barrier_eV": 0.89, "hole_barrier_eV": 1.347, "work_function_of_slab_underside_eV": 4.799, "vacuum_level_change_on_adding_sheet_eV": 0.111, "rigid_work_of_separation_J_per_m2": 0.292, "spacing_between_outer_planes_A": 3.305}, "cells": [{"contact_thickness": "2 layers", "contact_strains": [0.0393, -0.0333], "area_A2": 179.28, "weight": 1, "values": {"electron_barrier_eV": 0.89, "hole_barrier_eV": 1.347, "work_function_of_slab_underside_eV": 4.799, "vacuum_level_change_on_adding_sheet_eV": 0.111, "rigid_work_of_separation_J_per_m2": 0.292, "spacing_between_outer_planes_A": 3.305}, "largest_force_eV_per_A": 0.135, "structure_from_learned_potential": {"cell_A": [[5.407, 11.052, 0.0], [-10.814, 11.052, 0.0], [0.0, 0.0, 29.124]], "symbols": ["S", "S", "Pd", "Pd", "S", "S", "S", "S", "Pd", "Pd", "S", "S", "S", "S", "Pd", "Pd", "S", "S", "S", "S", "Pd", "Pd", "S", "S", "S", "S", "Pd", "Pd", "S", "S", "S", "S", "Pd", "Pd", "S", "S", "Te", "Te", "Te", "Te", "Te", "Te", "Te", "Te", "Te", "Te", "Te", "Te", "Te", "Te", "Te", "Te", "V", "V", "V", "V", "V", "V", "V", "V", "V", "V", "V", "V", "V", "V", "V", "V", "Te", "Te", "Te", "Te", "Te", "Te", "Te", "Te", "Te", "Te", "Te", "Te", "Te", "Te", "Te", "Te", "Te", "Te", "Te", "Te", "Te", "Te", "Te", "Te", "Te", "Te", "Te", "Te", "Te", "Te", "Te", "Te", "V", "V", "V", "V", "V", "V", "V", "V", "V", "V", "V", "V", "V", "V", "V", "V", "Te", "Te", "Te", "Te", "Te", "Te", "Te", "Te", "Te", "Te", "Te", "Te", "Te", "Te", "Te", "Te"], "positions_A": [[-5.378, 6.225, 22.018], [-3.762, 9.01, 22.041], [-3.207, 6.836, 21.44], [-0.494, 9.592, 21.42], [-2.637, 10.174, 20.727], [-1.046, 7.425, 20.853], [-5.331, 11.776, 21.964], [-3.75, 14.528, 21.836], [-3.184, 12.358, 21.261], [-0.49, 15.124, 21.32], [-2.609, 15.736, 20.58], [-1.0, 12.941, 20.696], [-5.35, 17.259, 21.86], [-3.767, 20.007, 21.983], [-3.196, 17.884, 21.241], [-0.496, 20.661, 21.359], [-2.66, 21.252, 20.737], [-1.021, 18.51, 20.707], [0.067, 0.676, 22.053], [1.681, 3.452, 22.061], [2.203, 1.298, 21.365], [4.897, 4.063, 21.208], [2.704, 4.66, 20.708], [4.347, 1.883, 20.659], [0.075, 6.219, 22.124], [1.66, 8.985, 22.065], [2.193, 6.831, 21.37], [4.897, 9.592, 21.348], [2.738, 10.227, 20.786], [4.31, 7.455, 20.657], [0.038, 11.76, 22.063], [1.626, 14.521, 22.097], [2.201, 12.37, 21.443], [4.917, 15.116, 21.466], [2.771, 15.728, 20.847], [4.356, 12.97, 20.808], [0.138, -0.01, 17.378], [2.846, 5.543, 17.312], [-0.202, 3.468, 17.362], [2.498, 8.956, 17.341], [-0.532, 6.895, 17.316], [-3.6, 4.84, 17.324], [2.151, 12.437, 17.377], [-0.881, 10.354, 17.369], [-3.926, 8.275, 17.35], [-1.234, 13.826, 17.326], [-4.267, 11.738, 17.365], [-7.285, 9.655, 17.323], [-1.56, 17.254, 17.307], [-4.608, 15.198, 17.344], [-7.656, 13.135, 17.343], [-4.911, 18.645, 17.331], [-1.129, 1.605, 15.68], [1.575, 7.136, 15.604], [-1.479, 5.052, 15.632], [1.238, 10.587, 15.666], [-1.811, 8.515, 15.65], [-4.852, 6.444, 15.614], [0.894, 14.028, 15.638], [-2.148, 11.959, 15.656], [-5.175, 9.897, 15.638], [-2.498, 15.417, 15.616], [-5.529, 13.342, 15.652], [-8.563, 11.276, 15.654], [-2.813, 18.874, 15.613], [-5.858, 16.807, 15.621], [-8.908, 14.74, 15.635], [-6.194, 20.261, 15.651], [3.355, 10.825, 13.964], [0.648, 5.286, 13.923], [-2.388, 3.202, 13.948], [0.31, 8.76, 13.939], [-2.722, 6.675, 13.932], [-0.361, 15.641, 13.924], [-0.028, 12.187, 13.95], [-3.063, 10.126, 13.945], [-6.1, 8.06, 13.92], [-3.411, 13.564, 13.942], [-6.448, 11.509, 13.946], [-4.082, 20.5, 13.939], [-3.742, 17.032, 13.917], [-6.783, 14.955, 13.936], [0.98, 1.833, 13.958], [3.703, 7.376, 13.924], [0.0, 0.0, 10.412], [2.704, 5.526, 10.412], [-0.338, 3.454, 10.412], [2.366, 8.98, 10.412], [-0.676, 6.908, 10.412], [-3.717, 4.835, 10.412], [2.028, 12.434, 10.412], [-1.014, 10.361, 10.412], [-4.055, 8.289, 10.412], [-1.352, 13.815, 10.412], [-4.393, 11.743, 10.412], [-7.435, 9.671, 10.412], [-1.69, 17.269, 10.412], [-4.731, 15.197, 10.412], [-7.773, 13.124, 10.412], [-5.069, 18.65, 10.412], [-1.239, 1.612, 8.71], [1.464, 7.138, 8.71], [-1.577, 5.066, 8.71], [1.126, 10.592, 8.71], [-1.915, 8.519, 8.71], [-4.956, 6.447, 8.71], [0.788, 14.046, 8.71], [-2.253, 11.973, 8.71], [-5.294, 9.901, 8.71], [-2.591, 15.427, 8.71], [-5.632, 13.355, 8.71], [-8.674, 11.282, 8.71], [-2.929, 18.881, 8.71], [-5.97, 16.808, 8.71], [-9.012, 14.736, 8.71], [-6.308, 20.262, 8.71], [3.267, 10.822, 7.0], [0.563, 5.296, 7.0], [-2.478, 3.224, 7.0], [0.225, 8.75, 7.0], [-2.816, 6.677, 7.0], [-0.451, 15.657, 7.0], [-0.113, 12.203, 7.0], [-3.154, 10.131, 7.0], [-6.196, 8.059, 7.0], [-3.492, 13.585, 7.0], [-6.534, 11.513, 7.0], [-4.168, 20.492, 7.0], [-3.83, 17.039, 7.0], [-6.871, 14.966, 7.0], [0.901, 1.842, 7.0], [3.605, 7.368, 7.0]]}, "structure_after_dft": {"cell_A": [[5.407, 11.052, 0.0], [-10.814, 11.052, 0.0], [0.0, 0.0, 29.124]], "symbols": ["S", "S", "Pd", "Pd", "S", "S", "S", "S", "Pd", "Pd", "S", "S", "S", "S", "Pd", "Pd", "S", "S", "S", "S", "Pd", "Pd", "S", "S", "S", "S", "Pd", "Pd", "S", "S", "S", "S", "Pd", "Pd", "S", "S", "Te", "Te", "Te", "Te", "Te", "Te", "Te", "Te", "Te", "Te", "Te", "Te", "Te", "Te", "Te", "Te", "V", "V", "V", "V", "V", "V", "V", "V", "V", "V", "V", "V", "V", "V", "V", "V", "Te", "Te", "Te", "Te", "Te", "Te", "Te", "Te", "Te", "Te", "Te", "Te", "Te", "Te", "Te", "Te", "Te", "Te", "Te", "Te", "Te", "Te", "Te", "Te", "Te", "Te", "Te", "Te", "Te", "Te", "Te", "Te", "V", "V", "V", "V", "V", "V", "V", "V", "V", "V", "V", "V", "V", "V", "V", "V", "Te", "Te", "Te", "Te", "Te", "Te", "Te", "Te", "Te", "Te", "Te", "Te", "Te", "Te", "Te", "Te"], "positions_A": [[-5.436, 6.323, 21.879], [-3.839, 9.093, 21.975], [-3.256, 6.933, 21.363], [-0.517, 9.686, 21.443], [-2.645, 10.268, 20.713], [-1.093, 7.54, 20.828], [-5.391, 11.878, 21.827], [-3.81, 14.628, 21.679], [-3.226, 12.45, 21.183], [-0.522, 15.212, 21.224], [-2.619, 15.812, 20.418], [-1.022, 13.006, 20.669], [-5.379, 17.349, 21.645], [-3.806, 20.089, 21.754], [-3.232, 17.974, 21.016], [-0.536, 20.761, 21.205], [-2.687, 21.361, 20.526], [-1.046, 18.614, 20.523], [0.045, 0.757, 21.912], [1.65, 3.525, 21.926], [2.162, 1.392, 21.187], [4.854, 4.157, 21.0], [2.642, 4.754, 20.544], [4.308, 1.974, 20.459], [0.052, 6.285, 22.05], [1.642, 9.052, 22.042], [2.149, 6.918, 21.264], [4.856, 9.688, 21.183], [2.668, 10.324, 20.733], [4.237, 7.567, 20.487], [0.01, 11.851, 22.091], [1.587, 14.626, 22.026], [2.155, 12.466, 21.406], [4.882, 15.206, 21.363], [2.734, 15.83, 20.752], [4.292, 13.066, 20.704], [0.182, -0.117, 17.469], [2.986, 5.656, 17.297], [-0.222, 3.48, 17.162], [2.594, 8.985, 17.317], [-0.437, 7.024, 17.359], [-3.527, 4.822, 17.085], [2.204, 12.354, 17.417], [-0.803, 10.414, 17.418], [-3.783, 8.392, 17.413], [-1.164, 13.822, 17.33], [-4.153, 11.815, 17.418], [-7.143, 9.587, 17.236], [-1.369, 17.197, 17.178], [-4.526, 15.195, 17.389], [-7.633, 13.142, 17.053], [-4.771, 18.577, 17.388], [-1.14, 1.266, 15.653], [1.611, 7.302, 15.577], [-1.376, 5.431, 15.579], [1.182, 10.545, 15.614], [-1.705, 8.69, 15.614], [-4.6, 6.801, 15.538], [0.881, 13.701, 15.603], [-2.08, 11.929, 15.598], [-4.885, 10.079, 15.601], [-2.536, 15.248, 15.563], [-5.242, 13.417, 15.584], [-8.672, 10.954, 15.694], [-2.819, 18.667, 15.575], [-5.639, 16.806, 15.568], [-8.938, 15.102, 15.659], [-6.016, 20.106, 15.615], [3.4, 10.696, 13.909], [0.678, 5.401, 13.827], [-2.298, 3.215, 14.154], [0.352, 8.796, 13.828], [-2.633, 6.811, 13.794], [-0.223, 15.683, 14.114], [-0.0, 12.135, 13.804], [-2.968, 10.18, 13.811], [-6.04, 8.168, 13.92], [-3.3, 13.532, 13.783], [-6.447, 11.535, 14.036], [-4.023, 20.395, 13.842], [-3.623, 16.952, 13.794], [-6.739, 14.955, 13.968], [1.024, 1.854, 14.152], [3.78, 7.324, 13.899], [0.0, 0.0, 10.53], [2.704, 5.526, 10.53], [-0.338, 3.454, 10.53], [2.366, 8.98, 10.53], [-0.676, 6.908, 10.53], [-3.717, 4.835, 10.53], [2.028, 12.434, 10.53], [-1.014, 10.361, 10.53], [-4.055, 8.289, 10.53], [-1.352, 13.815, 10.53], [-4.393, 11.743, 10.53], [-7.435, 9.671, 10.53], [-1.69, 17.269, 10.53], [-4.731, 15.197, 10.53], [-7.773, 13.124, 10.53], [-5.069, 18.65, 10.53], [-1.239, 1.612, 8.837], [1.464, 7.138, 8.837], [-1.577, 5.066, 8.837], [1.126, 10.592, 8.837], [-1.915, 8.519, 8.837], [-4.956, 6.447, 8.837], [0.788, 14.046, 8.837], [-2.253, 11.973, 8.837], [-5.294, 9.901, 8.837], [-2.591, 15.427, 8.837], [-5.632, 13.355, 8.837], [-8.674, 11.282, 8.837], [-2.929, 18.881, 8.837], [-5.97, 16.808, 8.837], [-9.012, 14.736, 8.837], [-6.308, 20.262, 8.837], [3.267, 10.822, 7.12], [0.563, 5.296, 7.12], [-2.478, 3.224, 7.12], [0.225, 8.75, 7.12], [-2.816, 6.677, 7.12], [-0.451, 15.657, 7.12], [-0.113, 12.203, 7.12], [-3.154, 10.131, 7.12], [-6.196, 8.059, 7.12], [-3.492, 13.585, 7.12], [-6.534, 11.513, 7.12], [-4.168, 20.492, 7.12], [-3.83, 17.039, 7.12], [-6.871, 14.966, 7.12], [0.901, 1.842, 7.12], [3.605, 7.368, 7.12]]}}], "notes_on_the_results": {"notes": ["the contact's top layer has distorted, by up to 0.40 Å, as in a charge density wave that fits this cell or by the sheet's pull, while the slab's bottom was held flat, so the barriers and the step in the vacuum level include any change that this makes in the contact"]}, "run_times": ["starting structure from the learned potential PET-MAD (132 atoms): 50 s on 16 vCPUs (AMD EPYC).", "r²SCAN+rVV10 relaxation in our DFT code, 3 runs (132 atoms): 5,478 to 5,499 s each on 60 vCPUs (Intel Xeon).", "r²SCAN+rVV10 single point in our DFT code (132 atoms): 264 s on 60 vCPUs (AMD EPYC).", "r²SCAN+rVV10 single points on the whole and its two parts in our DFT code (132 atoms): 367 s on 60 vCPUs (AMD EPYC)."]}